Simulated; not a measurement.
{"formula": "BaCuGaP2", "space_group": "C2/m", "property": "refractive index and optical absorption", "method": {"name": "r²SCAN by independent particles, moved to HSE06's gap, without excitons, local fields, phonons or spin–orbit coupling", "program": "dft", "known_error": "In our tests on 54 crystals with direct gaps over 1.2 eV, it missed the refractive index measured below the gap by 3% on average, while Abbe numbers were about a quarter too high, and absorption near the edge was often only half the measured."}, "notes": ["The onsets share the error of HSE06's gap. In our tests on 80 compounds of Cu or Ag, HSE06 missed the measured gap by 0.35 eV on average, and was usually too narrow.", "Coordinates of k are in the reciprocal axes of the conventional cell."], "caution": "Some of these results are doubtful; see the notes after them.", "structure": {"cell": {"a": 12.306, "b": 4.018, "c": 9.104, "beta": 98.49}, "sites": [["Ba", "4i", 0.1578, 0, 0.1813], ["Cu", "4i", 0.1675, 0, 0.5679], ["Ga", "4i", 0.4438, 0, 0.3247], ["P", "4i", 0.1196, 0, 0.8172], ["P", "4i", 0.369, 0, 0.5644]], "relaxed_in": "r²SCAN", "starting_structure": "a calculated one from the Alexandria database"}, "values": {"refractive_index_at_long_wavelengths": 3.36, "electronic_permittivity": 11.3, "refractive_index_at_589_nm": 3.97, "refractive_index_at_589_nm_by_polarisation": {"along b": 3.57, "nearly perpendicular to the ab plane": 3.97, "at 5° from a": 4.33}, "birefringence_at_long_wavelengths": 0.097, "birefringence_at_589_nm": 0.755, "abbe_number": null, "onset_of_direct_absorption_at_1_per_μm_eV": 1.04, "onset_above_band_gap_eV": 0.54, "onset_of_direct_absorption_at_10_per_μm_eV": 2.07, "direct_absorption_at_589_nm_per_μm": 11, "efficiency_of_an_ideal_solar_cell_0.5_μm_thick_by_direct_absorption_percent": 10.9}, "ground_state": {"method": "r²SCAN", "program": "dft", "energy_above_hull_meV_per_atom": 45, "magnetic_order": "none"}, "notes_on_the_results": {"notes": ["Every transition is moved up by 0.43 eV, which makes the least direct gap 0.66 eV, as in HSE06. The band gap in HSE06 is 0.50 eV, and without phonons nothing is absorbed between the two.", "The transition across r²SCAN's least direct gap, at a point near k = (0.76, 0, 0.23), is weak: its Kane energy 2|p|²/m is 0.04 eV, as a mean over polarisations. The first transition at that point whose mean Kane energy is 1 eV or more lies 2.53 eV higher.", "Direct absorption that is under 1 per μm, but can still matter in a thick piece, begins at the least direct gap of 0.66 eV.", "Some polarisation reaches 1 per μm at 0.68 eV, and at 1.51 eV all of them do, a spread of 0.83 eV. The first polarisation lies along b and the last at 46° from c, 90° apart. In between, the strongest absorption falls back to 1.8 per μm, at 1.07 eV.", "Up to 8 eV, the mean ε₂, smoothed by 0.1 eV, has a peak of 14 at 3.8 eV.", "Light of 589 nm lies above the direct gap, so the index there is the real part of a complex one, which we haven't tested and which can change fast with the wavelength. The mean index rises by 0.1563 from 656 to 486 nm, for an Abbe number of 19.0, which doesn't count, since the crystal absorbs at or near those wavelengths.", "Sunlight (AM1.5G) offers 66.7 mA/cm² above the band gap of 0.50 eV, of which a film 500 nm thick on a mirror, with no reflection at its front, absorbs 49.9 by direct transitions. With only the radiative loss of a perfect absorber with that gap, a film's efficiency would be 10.9%. That is as uncertain as the absorption near the edge.", "The shift exceeds the gap that it corrects, so the strength of the absorption near the edge is uncertain.", "The remaining notes are on the crystal's structure and ground state.", "In r²SCAN, a gap as narrow as this crystal's is often half the real one, or less."]}, "run_times": {"this_property": ["HSE06 single point with band energies, 4 runs (10 atoms, 96 k-points): from 20 s (bands at 9 k-points) to 54 s (bands at 10 k-points) on 16 vCPUs, summing to 2.3 min.", "r²SCAN single point with independent-particle optics (10 atoms, 162 k-points, 105 bands, k·p interpolation between the k-points): 66 s on 4 vCPUs (AMD EPYC).", "r²SCAN single point with independent-particle optics (10 atoms, 162 k-points, 1 k-point for the optics, 23 empty bands): 30 s on 4 vCPUs (AMD EPYC).", "Together these used 43 vCPU-minutes."]}}